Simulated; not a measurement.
{"material": "amorphous Zr₅₈La₂₅Hf₁₇ oxide", "nominal_atomic_percent": {"Hf": 5.91, "La": 8.7, "O": 65.22, "Zr": 20.17}, "how_its_cells_were_made": "The learned potential PET-MAD-S 1.6 cooled 6 melts of about 99 atoms (starting temperature 4000 to 4400 K) at 87 to 270 K/ps, with its pressure corrected to DFT's, to 45% of their starting temperature, and then to 300 K in a few ps. VASP, in r²SCAN+rVV10 without spin, then relaxed each glass's atoms and volume at 0 K. Springs kept the hot anions from pairing. So fast a quench leaves more disorder than a real glass has, and the composition may really crystallise or unmix.", "cell": "Number 4 of 6. One cell's values scatter about the glass's.", "atoms_in_the_cell": {"Hf": 6, "La": 8, "O": 64, "Zr": 20}, "structure": {"method": "A learned potential's quench, last relaxed in r²SCAN+rVV10 by our DFT code.", "cubic_cell_side_angstrom": 10.936, "positions_angstrom": {"Hf": [[10.49, 4.15, 2.27], [0.71, 7.22, 2.58], [3.26, 3.73, 8.52], [3.23, 10.86, 9.4], [2.65, 6.65, 0.03], [5.56, 7.05, 5.54]], "La": [[0.72, 1.18, 7.56], [10.86, 4.83, 9.54], [7.65, 1.26, 4.66], [9.14, 6.39, 4.95], [0.07, 8.91, 9.96], [2.75, 2.8, 1.38], [1.84, 4.94, 5.6], [2.78, 10.25, 2.23]], "O": [[10.3, 10.24, 1.18], [6.97, 7.68, 1.53], [1.38, 6.76, 9.37], [4.41, 8.53, 1.49], [9.8, 2.46, 8.61], [3.28, 5.58, 7.56], [4.07, 3.18, 6.67], [0.75, 0.42, 9.89], [6.92, 8.56, 6.03], [5.41, 3.99, 8.91], [8.57, 4.7, 8.51], [2.46, 6.06, 2.04], [0.03, 3.25, 0.46], [6.84, 6.22, 10.36], [6.8, 8.43, 9.0], [5.02, 10.37, 8.68], [8.07, 4.02, 5.23], [2.07, 9.43, 8.59], [10.1, 1.9, 5.73], [2.96, 4.53, 10.43], [6.38, 1.4, 9.76], [5.2, 8.28, 3.89], [5.23, 0.2, 2.35], [6.83, 6.15, 4.25], [2.19, 8.28, 3.57], [7.38, 2.6, 7.32], [1.77, 2.39, 5.6], [3.35, 0.4, 0.31], [0.08, 5.67, 3.7], [10.76, 5.81, 1.0], [2.97, 1.67, 8.57], [7.83, 10.51, 2.7], [7.15, 2.37, 2.59], [3.05, 1.49, 3.47], [4.99, 2.69, 0.71], [9.1, 7.49, 7.17], [4.35, 8.23, 6.74], [10.48, 5.0, 6.33], [6.46, 5.88, 7.02], [8.89, 10.27, 4.95], [5.27, 4.83, 2.32], [1.57, 7.43, 6.3], [9.9, 2.33, 3.0], [5.43, 0.39, 5.41], [2.7, 10.73, 5.83], [9.61, 7.88, 2.09], [10.91, 9.94, 6.71], [9.17, 9.95, 8.91], [6.44, 9.96, 0.3], [4.03, 5.97, 4.66], [1.15, 1.2, 1.8], [9.33, 6.96, 10.01], [1.51, 8.19, 0.84], [5.71, 3.1, 4.81], [1.33, 3.58, 3.14], [1.33, 3.75, 8.03], [7.36, 10.78, 7.34], [8.5, 1.15, 10.83], [8.58, 5.03, 2.42], [10.61, 8.25, 4.27], [3.85, 7.8, 9.73], [7.43, 3.8, 0.1], [4.61, 6.28, 0.56], [0.58, 10.62, 3.84]], "Zr": [[2.79, 7.52, 7.9], [8.58, 6.54, 0.96], [9.72, 9.76, 3.07], [6.8, 4.22, 3.41], [8.91, 9.49, 6.82], [6.42, 1.3, 1.05], [6.16, 9.39, 2.48], [6.0, 3.88, 6.71], [0.7, 1.75, 3.92], [7.84, 6.64, 8.53], [1.32, 9.21, 5.34], [5.66, 7.96, 10.71], [7.29, 10.51, 9.45], [7.88, 2.73, 9.42], [9.33, 3.45, 6.72], [10.57, 1.16, 0.4], [4.29, 6.66, 2.74], [5.53, 4.51, 10.91], [5.56, 9.91, 6.78], [3.7, 1.56, 5.31]]}}, "density": {"method": "The volume that VASP's r²SCAN+rVV10 gave after the learned potential's quench.", "known_error": "It was 4% from the measured density (root mean square) in 45 oxide glasses and dense films.", "g_per_cm3": 6.39}, "thermal_conductivity": {"method": "Calculated by the harmonic theory of Allen and Feldman, in r²SCAN+rVV10 without spin, by our plane-wave PAW DFT code. That relaxed the cell's atoms again at its volume, to 0.003 eV/Å, and found its force constants by perturbation theory, at 500 eV and Γ. They were interpolated to 4×4×4 wavevectors, with the long-ranged forces of the Born charges. A mode's diffusivity sums its couplings to the others by the heat flux, and we gave that sum's delta function a Gaussian's standard deviation of 1.1 meV, which is four spacings of the lower half of the modes. The modes have Bose–Einstein statistics, and the structure is frozen at every temperature. Anharmonicity, the long free paths of sound waves, any electrons' heat and a film's interfaces are left out.", "known_error": "It usually reads low, and it failed its check on films. For about 55 bulk oxide glasses at room temperature, it gave a median 0.8 of the measured value, and 0.65 to 1.1 for eight in ten. About a quarter of those were measured as diffusivities, which we multiplied by our own heat capacities. For 19 oxide and nitride films the median was 0.8 too, but that range was 0.5 to 1.6, and it predicted the changes between one laboratory's films no better than assuming none. In–Zn and In–Ga–Zn oxides read 0.45 to 0.75, and no oxide of Hf or Zr could be checked. Other temperatures are nearly unchecked, and the cold values can be much lower still, as Si₃N₄'s was at 100 K.", "cautions": ["Some of these results are doubtful; see the notes after them."], "at_300_k_w_per_m_k": 0.904, "along_x_y_and_z_at_300_k_w_per_m_k": [0.855, 0.931, 0.925], "by_temperature_w_per_m_k": {"100 K": 0.466, "150 K": 0.638, "200 K": 0.761, "250 K": 0.845, "300 K": 0.904, "400 K": 0.975, "500 K": 1.01, "600 K": 1.04}, "notes_on_the_results": {"cautions": ["In this cell, some interpolated modes away from Γ are imaginary, and are left out."]}}, "dielectric_response": {"method": "Perturbation theory in r²SCAN+rVV10 by our DFT code, on a shifted 2×2×2 mesh, with the ions' part from the harmonic modes at Γ. One soft mode can dominate that part in a cell.", "known_error": "These weren't themselves checked against measurements. In 356 oxide cells both constants were a median 2% above those of a method in VASP, whose static constant erred by about 25% against measured oxides. That one was 1.6 to 1.8 times too high for five of nine films with much La or Zr, and only 0.4 to 0.6 of the four highest measured constants, those of Nb₂O₅, SrTa₂O₆, LaLuO₃ and a bismuth borate.", "electronic_dielectric_constant": 4.54, "static_dielectric_constant": 30.3, "mean_born_charges_e": {"Hf": 4.9, "La": 4.32, "O": -2.58, "Zr": 5.07}}, "notes_on_the_results": {"remarks": ["1 of the 6 melts showed Bragg peaks at first, and ended amorphous only when cooled again, faster."]}, "run_times": ["r²SCAN+rVV10 relaxation, perturbation theory with a field and Allen–Feldman sums in our DFT code (98 atoms): 745 s on 16 vCPUs (AMD EPYC)."]}